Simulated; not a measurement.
{"formula": "Sr2Cu4Ge3Sb", "space_group": "P-4m2", "property": "Mössbauer parameters", "of": {"nucleus": "121Sb"}, "method": {"name": "r²SCAN", "program": "dft", "known_error": "In our tests its isomer shifts missed 16 measured ones by 0.5 mm/s on average, and its quadrupole couplings missed 83 measured ones of various elements, three of them Sb's, by 10% in the median."}, "notes": ["The parameters are for atoms at rest. Velocities are for the γ ray of 37.13 keV. The coupling is eQVzz, for the ground level's tabulated quadrupole moment Q of −543 mb (Stone, IAEA, INDC(NDS)-0833, 2021).", "The isomer shift is against InSb, from the density at the nucleus by a straight line that is fitted to the measured shifts of 16 sites. In our tests that line put InSb itself at +0.47 mm/s, and not at zero. How well it ranks similar crystals hasn't been tested.", "Spin–orbit coupling is left out, which can move the gradients at and beside Sb. In our tests it moved some heavy elements' by next to nothing, and Bi's in Bi₂Se₃ by over half."], "structure": {"cell": {"a": 4.342, "c": 10.299}, "sites": [["Sr", "2g", 0, 0.5, 0.2366], ["Cu", "1a", 0, 0, 0], ["Cu", "1b", 0.5, 0.5, 0], ["Cu", "2g", 0, 0.5, 0.6415], ["Ge", "1c", 0.5, 0.5, 0.5], ["Ge", "2g", 0, 0.5, 0.8795], ["Sb", "1d", 0, 0, 0.5]], "relaxed_in": "r²SCAN", "starting_structure": "a calculated one from the Alexandria database"}, "values": {"sites": {"Sb": {"isomer_shift_mm_per_s": 0.06, "quadrupole_coupling_mm_per_s": 7.87, "Vzz_1e21_V_per_m2": -18.0, "asymmetry": 0, "Vzz_axis": "along c"}}}, "ground_state": {"method": "r²SCAN", "program": "dft", "energy_above_hull_meV_per_atom": 91, "magnetic_order": "none"}, "notes_on_the_results": {"notes": ["By Löwdin's projections, Sb's valence shell holds 1.58 s and 3.55 p electrons, of which the p orbital along the axis of Vzz holds 1.34 electrons, and the two across it 1.11 each on average. These counts move charge from anions to cations, so they compare only between sites with like neighbours, and to about 0.03 electron. In our tests such counts followed large changes of a gradient, but not always those of about 10%. In a few test crystals an s electron was worth about −19 mm/s of shift, and a p electron +1."]}, "run_times": {"this_property": ["r²SCAN single point with electric field gradients (10 atoms, 2,000 k-points): 24 s on 16 vCPUs (AMD EPYC).", "r²SCAN single point with electric field gradients (10 atoms, 968 k-points): 60 s on 4 vCPUs (Intel Xeon).", "r²SCAN single point (10 atoms, 432 k-points): 51 s on 4 vCPUs (Intel Xeon).", "Together these used 14 vCPU-minutes."]}}